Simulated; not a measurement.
{"formula": "CsRbTeSe3", "space_group": "C2/m", "property": "Bader charges", "method": {"name": "r²SCAN+rVV10, with Bader's analysis of the density", "program": "our DFT code", "known_error": "In our tests on over 100 crystals, our DFT code's and VASP's mean charges of an element differed by 0.01 e in the median, and by about 0.3 e at most, in perchlorates, where our DFT code's match a calculation with all the electrons."}, "notes": ["A Bader charge is not an oxidation state: in a salt it's usually smaller, and in an alloy it also counts how the atoms share the space.", "Our own script averages the atoms' charges, and gives any maximum of the density on a bond between two like atoms of a non-metal or metalloid to those atoms.", "The values leave out spin–orbit coupling.", "The remaining notes are on the crystal's structure and ground state.", "The gap in r²SCAN+rVV10 is typically 20 to 30% too narrow, by our tests."], "values": {"mean_charges_e": {"Cs": 0.8, "Rb": 0.81, "Te": 0.74, "Se": -0.78}, "mean_basin_volumes_Å3": {"Cs": 39.4, "Rb": 30.1, "Te": 34.5, "Se": 44.6}}, "structure": {"cell": {"a": 10.905, "b": 8.445, "c": 11.093, "beta": 107.11}, "sites": [["Cs", "4i", 0.1846, 0, 0.5905], ["Rb", "4g", 0, 0.2457, 0], ["Te", "4i", 0.3921, 0, 0.2914], ["Se", "4i", 0.2732, 0, 0.0625], ["Se", "8j", 0.0362, 0.2634, 0.3154]], "relaxed_in": "r²SCAN+rVV10", "starting_structure": "a calculated one from the Alexandria database"}, "ground_state": {"method": "r²SCAN+rVV10", "program": "our DFT code", "energy_above_hull_meV_per_atom": 51, "magnetic_order": "none"}, "notes_on_the_results": {"notes": ["The basins leave out 3% of the cell, where the density is under 0.001 electrons per bohr³."]}, "run_times": {"this_property": ["Our DFT code, r²SCAN+rVV10 single point with Bader charges (12 atoms, 96 k-points): 33 s on 16 vCPUs (Intel Xeon)."]}}